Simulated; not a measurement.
{"formula": "RbYMnSe3", "space_group": "Cmcm", "property": "orbital make-up of the electronic states", "method": {"name": "r²SCAN+rVV10, with Löwdin's projections of the states", "program": "our DFT code", "known_error": "In our tests on 61 crystals, our DFT code and VASP agreed within 0.05 eV on a centre and 1 point on a share nine times in ten, but another choice of orbitals often changes a share by 10 to 60% of itself, and typically moves a centre by 0.1 eV, or by 0.3 for an early metal's d and 0.7 for a metal's p."}, "notes": ["Our DFT code projects the states on free atoms' orbitals, made orthogonal by Löwdin's method, and our own script averages over energy, so counts and shares are approximate.", "A shell's centre is the mean energy of the middle 80% of its filled states, over all its element's atoms, and its marks are the means around their 10% and 90% points. Its count includes its share of the bonds, so a formally empty shell has one too.", "Energies are from the valence-band top, and states are counted down to −12 eV, or −17 for Rb 4p, Y 4d and Se 4p. A shell may have gaps between its marks, so its centre is a mean and needn't be a level. Weight in a distant band can pull a mark far out, and the centre too.", "The shares of the highest filled and the lowest empty state are means over any states that are degenerate with them. Those within 0.3 eV can differ, since a flatter band nearby can outweigh that state.", "The rest of the states lies in shells that aren't named, such as most elements' outer s, or in no orbital, as between the atoms. Most metals' empty p shells aren't projected on, so their neighbours' counts and shares take in part of that weight.", "The d shell of Y is wide enough to take in part of the neighbours' states, so its weight in the filled states can be too high.", "These states are calculated without spin–orbit coupling, which would split Rb 4p and Se 4p.", "The remaining notes are on the crystal's structure and ground state.", "Without a U, the gap in r²SCAN+rVV10 of a compound with moments on an open d shell can be several times too narrow.", "r²SCAN+rVV10 can choose the wrong magnetic order, or give one to a crystal that really has none."], "structure": {"cell": {"a": 4.16, "b": 15, "c": 10.982}, "sites": [["Rb", "4c", 0, 0.2579, 0.25], ["Y", "4a", 0, 0, 0], ["Mn", "4c", 0, 0.5393, 0.25], ["Se", "4c", 0, 0.9408, 0.25], ["Se", "8f", 0, 0.3746, 0.5575]], "relaxed_in": "r²SCAN+rVV10", "starting_structure": "a calculated one from the Alexandria database"}, "values": {"filled_shells": {"Rb 4p": {"electrons_per_atom": 6.0, "centre_eV": -10.53, "lower_mark_eV": -10.7, "upper_mark_eV": -10.5}, "Y 4d": {"electrons_per_atom": 1.8, "centre_eV": null, "lower_mark_eV": null, "upper_mark_eV": -0.9}, "Mn 3d": {"electrons_per_atom": 5.4, "centre_eV": -2.49, "lower_mark_eV": -3.6, "upper_mark_eV": -0.6}, "Se 4p": {"electrons_per_atom": 4.9, "centre_eV": -1.99, "lower_mark_eV": -3.6, "upper_mark_eV": -0.5}}, "shares_within_0.3_eV_of_the_valence_band_top_percent": {"Se 4p": 69, "Mn 3d": 24, "Y 4d": 2, "the rest": 4}, "shares_within_0.3_eV_of_the_conduction_band_bottom_percent": {"Mn 3d": 46, "Y 4d": 38, "Se 4p": 8, "the rest": 8}, "shares_of_the_highest_filled_state_percent": {"Se 4p": 74, "Mn 3d": 21, "Y 4d": 2, "the rest": 3}, "shares_of_the_lowest_empty_state_percent": {"Y 4d": 46, "Mn 3d": 44, "Se 4p": 5, "the rest": 6}}, "ground_state": {"method": "r²SCAN+rVV10", "program": "our DFT code", "energy_above_hull_meV_per_atom": 0, "magnetic_order": "antiferromagnetic"}, "notes_on_the_results": {"notes": ["Part of Y 4d lies far down, among the s bands, which pull its lower mark down to −10.8 eV, and can pull its centre too, which comes out at −2.96 eV, so neither is given as a value.", "The highest energy at which Rb 4p holds most of the states is −10.38 eV, and the next band begins 5.95 eV above that."]}, "run_times": {"this_property": ["Our DFT code, r²SCAN+rVV10 single point with density of states (24 atoms, 36 k-points, 280-point k-mesh for the density of states, spin-polarised): 2.9 min on 16 vCPUs (AMD EPYC)."]}}